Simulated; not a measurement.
{"formula": "KCuTiSe3", "space_group": "P2_1/m", "property": "relaxed structure and formation energy", "method": {"name": "r²SCAN", "program": "dft", "known_error": "On compounds other than oxides and halides in our tests, it missed measured formation enthalpies by 0.06 eV per atom and volumes by 1.6% on average. Its competing phases and elements may have used any of our builds. Put on one zero, their energies agreed within 0.13 meV per atom in nine of ten, but about one magnetic run in fifty ended in another state."}, "notes": ["A learned potential took the relaxation's first steps, and DFT finished it. No distortion of lower symmetry was looked for, except any that an order of spins or orbitals brings, so the crystal may be unstable against one.", "The hull is built from a list of measured and predicted phases of these elements, in the same method. Most of those were relaxed by a learned potential and then loosely by DFT, which in a few left the potential's cell as it was.", "In our tests the cohesive energies of 22 transition metals missed by 0.4 eV per atom on average, and a compound carries its elements' errors in proportion.", "A label such as Se1 counts that element's sites, in the structure's order.", "The formation energy is relative to bcc K, fcc Cu, ω-Ti (lower in r²SCAN than its usual form) and trigonal Se.", "Our list of phases has no other structure of this formula, so none was compared.", "r²SCAN puts Cu's and Ag's filled d levels too high, so such a compound's gap is typically 0.6 to 1.1 eV too narrow, and can close."], "caution": "Some of these results are doubtful; see the notes after them.", "values": {"formation_energy_eV_per_atom": -1.156, "energy_above_hull_meV_per_atom": 6, "cohesive_energy_eV_per_atom": 3.99, "band_gap_eV": 0.19, "gap_is_direct": false, "least_direct_gap_eV": 0.25, "density_g_per_cm3": 4.57, "volume_Å3_per_atom": 23.45, "magnetic_order": "none", "dimensions_of_bonding": 3, "is_polar": false, "nearest_neighbours_Å": {"Cu–Se": 2.38, "Ti–Se": 2.5, "K–Se": 3.27}, "neighbours": {"K": "7 Se at 3.27 to 3.49 Å", "Cu": "4 Se (1 at 2.38, 2 at 2.44 and 1 at 2.52 Å), 2 Cu at 2.66 Å and 2 Ti at 3.00 Å [CuSe₄ tetrahedron, angles 101 to 115°]", "Ti": "6 Se at 2.50 to 2.66 Å and 2 Cu at 3.00 Å [TiSe₆ octahedron, angles 81 to 101°]", "Se1": "1 Cu at 2.38 Å, 2 Ti at 2.59 Å and 3 K (2 at 3.33 and 1 at 3.49 Å)", "Se2": "3 Ti (2 at 2.62 and 1 at 2.66 Å) and 2 K at 3.27 Å", "Se3": "3 Cu (2 at 2.44 and 1 at 2.52 Å), 1 Ti at 2.50 Å and 2 K at 3.35 Å"}, "shortest_distances_of_other_pairs_Å": {"K–K": 3.77, "Ti–Ti": 3.77, "K–Cu": 3.89}, "lowest_mixture_of_other_formulas": [{"formula": "K2Cu2TiSe4", "space_group": "P4_2/mcm", "share_of_atoms": 0.75, "formation_energy_eV_per_atom": -1.116, "structure_is_from": "our own calculations"}, {"formula": "TiSe2", "space_group": "P-3m1", "share_of_atoms": 0.25, "formation_energy_eV_per_atom": -1.297, "structure_is_from": "the Materials Project"}], "energy_above_that_mixture_meV_per_atom": 6}, "structure": {"cell": {"a": 8.529, "b": 3.775, "c": 9.456, "beta": 112.44}, "sites": [["K", "2e", 0.2319, 0.25, 0.2593], ["Cu", "2e", 0.0807, 0.25, 0.6006], ["Ti", "2e", 0.6903, 0.25, 0.1653], ["Se", "2e", 0.116, 0.25, 0.8629], ["Se", "2e", 0.5322, 0.25, 0.8623], ["Se", "2e", 0.7659, 0.25, 0.4478]], "relaxed_in": "r²SCAN", "before_relaxation": {"source": "a calculated one from the Alexandria database", "space_group": "P2_1/m", "cell": {"a": 8.591, "b": 3.79, "c": 9.612, "beta": 113.15}, "sites": [["K", "2e", 0.2353, 0.25, 0.2603], ["Cu", "2e", 0.0823, 0.25, 0.6015], ["Ti", "2e", 0.6914, 0.25, 0.1661], ["Se", "2e", 0.1155, 0.25, 0.8618], ["Se", "2e", 0.5326, 0.25, 0.8652], ["Se", "2e", 0.7635, 0.25, 0.4464]]}}, "notes_on_the_results": {"notes": ["With a gap as narrow as this crystal's, r²SCAN can put the wrong valley lowest, as it does in Ge.", "Through its 4 Se, Cu shares edges with 2 Cu and 2 Ti, and corners with 2 Cu (Cu–Se–Cu 101°) and 1 Ti. Through its 6 Se, Ti shares edges with 2 Cu and 4 Ti, and a corner with 1 Cu. That count leaves out K.", "The relaxed crystal is itself among the listed phases, one from Alexandria.", "No moments survive from a start with parallel spins.", "The band gap is indirect, from Γ to the zone-boundary point k = (0, 0, 0.5). The least direct gap lies at a point near k = (0.01, 0, −0.08). Here k is in the reciprocal axes of the conventional cell."]}, "run_times": {"relaxation_and_ground_state": ["The learned potential PET-MAD, first guess at the structure, which DFT may not use (12 atoms): 11 s on 4 vCPUs (Intel Xeon).", "r²SCAN single point, 4 runs (12 atoms): from 13 s (48 k-points, light settings) to 27 s (192 k-points) on 4 vCPUs, summing to 77 s.", "r²SCAN single point (12 atoms, 144 k-points): 6 s on 16 vCPUs (AMD EPYC).", "r²SCAN relaxation (12 atoms, 72 k-points, 5 steps): 21 s on 4 vCPUs (AMD EPYC 9R45).", "r²SCAN single point with band energies, 2 runs (12 atoms, 80 k-points): 23 s (bands at 11 k-points) and 39 s (bands at 149 k-points) on 4 vCPUs.", "r²SCAN single point with band energies (12 atoms, 80 k-points, bands at 27 k-points): 3 s on one H100 GPU.", "Together these used 13 vCPU-minutes and 3 s of an H100."]}}